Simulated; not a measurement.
{"formula": "Cs2Al2O(PO4)2", "space_group": "P-1", "property": "surface energy and band edges", "of": {"face": "(1 -1 0)", "termination": "O, with Cs at 0.80 Å and P at 1.54 Å beneath it as cut"}, "method": {"name": "r²SCAN on a slab, with HSE06 for the band edges that are marked so", "program": "dft", "known_error": "In our tests on ten faces, ionisation energies were on average 0.4 eV off in HSE06 and 0.8 in r²SCAN, and up to 1.1 and 1.7 too low (MgO), and seven faces' affinities 0.3 and 0.4 eV off on average, and up to 0.9 and 1.2; the surface energy is untested."}, "notes": ["The cut parts groups that share a corner in the crystal, and leaves the bridging O on only one of them. Such a face may bond again in a way that wasn't found, and lie much lower.", "The band edges are the crystal's own, and leave out the face's states in the gap.", "The cut isn't flat, but goes round some atoms.", "The cut breaks 17.9 Cs–O (3.10 to 3.72 Å) and 3.6 Al–O (1.76 Å) bonds per nm², for the two new faces together.", "The slab is bare and stoichiometric. A learned potential (PET-OMat) chose its cut and starting positions, from which r²SCAN relaxed it, with its middle held. A reconstruction may have been missed.", "The remaining notes are on the crystal's structure and ground state.", "The gap in r²SCAN is typically 20 to 30% too narrow, by our tests."], "caution": "Some of these results are doubtful; see the notes after them.", "values": {"surface_energy_J_per_m2": 0.52, "ionisation_energy_eV": 7.15, "electron_affinity_eV": 1.39, "ionisation_energy_hse06_eV": 8.0, "electron_affinity_hse06_eV": 1.2, "gap_at_face_eV": 5.27, "filled_surface_states_above_valence_top_eV": 0.48, "tensile_surface_stress_averaged_over_directions_N_per_m": 0.3, "outer_atoms_move_out_from_slab_middle_A": {"O": -0.01}}, "structure": {"cell": {"a": 4.928, "b": 7.148, "c": 8.073, "alpha": 96.43, "beta": 106.9, "gamma": 108.73}, "sites": [["Cs", "2i", 0.2278, 0.7983, 0.6504], ["Al", "2i", 0.1525, 0.2362, 0.969], ["P", "2i", 0.384, 0.6488, 0.2256], ["O", "1a", 0, 0, 0], ["O", "2i", 0.0893, 0.696, 0.2002], ["O", "2i", 0.2804, 0.4143, 0.1724], ["O", "2i", 0.4001, 0.2643, 0.5876], ["O", "2i", 0.4805, 0.2605, 0.9125]], "relaxed_in": "r²SCAN", "starting_structure": "a calculated one from the Materials Project", "slab": {"atoms": 75, "thickness_A": 22.5, "surface_cell": {"a": 7.26, "b": 8.07, "gamma": 107.9}}}, "ground_state": {"method": "r²SCAN", "program": "dft", "energy_above_hull_meV_per_atom": 0, "magnetic_order": "none"}, "notes_on_the_results": {"notes": ["Relaxing moves O atoms by up to 2.4 Å, so the values are of a face that has rearranged, and may no longer end as it was cut."]}, "run_times": {"this_property": ["The learned potential PET-OMat, first guess at the structure, which DFT may not use (15 atoms): 9 s on 4 vCPUs (Intel Xeon).", "The learned potential PET-OMat, screening and relaxations of candidate slabs, 3 runs (at most 128 atoms): from 3.1 min (1 face) to 19 min (14 faces) on 16 vCPUs (AMD EPYC), summing to 31 min.", "r²SCAN relaxation in a fixed cell, 6 runs (cell with vacuum): from 20 s (30 atoms, 12 k-points, 8 steps) to 50 s (75 atoms, 6 k-points, 8 steps) on 16 vCPUs (AMD EPYC), summing to 3.6 min.", "r²SCAN single point, 8 runs (cell with vacuum): from 11 s (30 atoms, 15 k-points) to 28 s (75 atoms, 9 k-points) on 16 vCPUs (AMD EPYC), summing to 2.3 min.", "r²SCAN single point, 4 runs: from 9 s (15 atoms, 42 k-points) to 19 s (30 atoms, 6 k-points, cell with vacuum) on 4 vCPUs (AMD EPYC), summing to 51 s.", "r²SCAN single point with band energies, 3 runs (cell with vacuum): from 46 s (45 atoms, 15 k-points, bands at 29 k-points) to 65 s (75 atoms, 9 k-points, bands at 20 k-points) on 16 vCPUs (AMD EPYC), summing to 2.8 min.", "r²SCAN single point with band energies, 2 runs (15 atoms, bands at 1 k-point): 8 s (24 k-points) and 9 s (32 k-points) on 4 vCPUs (AMD EPYC).", "HSE06 single point with band energies (15 atoms, 24 k-points, bands at 2 k-points): 13 s on 16 vCPUs (AMD EPYC).", "HSE06 single point, 3 runs (cell with vacuum): from 26 s (30 atoms, 6 k-points) to 54 s (45 atoms, 4 k-points) on 16 vCPUs (AMD EPYC), summing to 2.1 min.", "Together these used 11 vCPU-hours.", "These runs were for 3 cuts of its faces together."]}}